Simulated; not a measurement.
{"step": "Ti(N(CH3)2)4* → Ti(CH3NCH2)(N(CH3)2)3* + H*", "covered_by": "CH3*, 14 in the cell, or 7.7 a nm²", "face": "C54-TiSi₂(111)", "about": "Part of a network of reactions for the thermal atomic layer deposition of TiSi2 on itself. The slab was cut from the crystal at rev-vdW-DF2's lattice (a = 4.805, b = 8.267, c = 8.541 Å), and is 6.9 Å thick, with its lowest 42% of atoms held and Si outermost. In rev-vdW-DF2 it had the lowest surface energy of 26 endings of 9 low-index faces that aren't polar, each in its smallest cell, at chemical potentials midway between those of the film's equilibria with its two neighbouring solids. In rev-vdW-DF2's tests of this slab with Cl, CO and an adatom, a finer k-mesh than the energies' moved an energy of adsorption by up to 0.01 eV (1.1%), a wider cell (where the site was the same) by 0.006 eV (0.5%), and more held layers by 0.04 eV (3.5%), where the percentages are of those energies' mean size. The film is taken to be this form of the crystal, though it may grow in another, or be amorphous.", "method": "Plane-wave PAW DFT in our DFT code. rev-vdW-DF2 made the structures and vibrations, from starts that learned potentials proposed, and r²SCAN+rVV10, optB88-vdW and RPBE are single points on those structures. optB88-vdW is close kin to rev-vdW-DF2, so their agreement shows little. RPBE has no dispersion, so it binds large fragments too weakly, to the slab and to each other. A star marks what is adsorbed. Energies are electronic, with no zero-point energy unless they say so. PET-MAD ran with D3 dispersion. The slab is Ti32Si64, with its lowest 40 atoms held, in a cell of 1.82 nm² by 30 Å, with a dipole correction. Its k-mesh is 2×2 shifted for structures and 2×2 shifted for energies, which are extrapolated from a Gaussian smearing of 0.2 eV. Each energy had a search for lower electronic states. rev-vdW-DF2's also tested for a magnet, and the other methods have spin only where it found one. In a bond or a structure the slab's atoms are marked (s) and the layer's (l), and z is from the slab's highest atom under the layer alone. Atoms count as bonded within 1.22 times the sum of their covalent radii plus 0.1 Å, and hollows of different stacking aren't told apart. Wavenumbers are with the slab held still, so by the reduced mass the stretch of a bond to one of its atoms is too low, by up to about half where that atom is much the lighter. The layer is held still too, so the stretch of a heavy atom's bond to one of its light atoms can be several times too low. The layer's copies are spectators, and whatever the equation names is added to them. Every structure has that same count, which stay whole on the slab but are arranged anew, and its energy is taken against the layer alone, as its own search arranged it, which needn't be the lowest way. What is added can squeeze the spectators into the rest of a small cell, which can cost more than on a wide face at this coverage. Only a metal atom that is added, bare or in a complex, may bond to spectators, and not if one of its ligands is their like. Any other bond to one counts as another species, and so as another step. Whether such a layer would form, or last at a process's temperature, isn't tested here. Each reactant and product is at its lowest found, in a cell of its own with the whole layer. But Ti(N(CH3)2)4* was sought by landing the free molecule, so a lower form may lie behind a barrier. A path may pass through such a form, and the values still count from the given one.", "the_layer_alone_in_rev-vdW-DF2": {"copies_by_their_bonds": {"C to 1 Si": 12, "C to 1 Si; H to 1 Ti": 2}, "it_rebuilds_the_face": "It moves atoms of the slab by up to about 0.9 Å."}, "search": "The learned potential PET-MAD began 18 scans and 40 guesses with the bonds half made, tried tops in 64 further arrangements of the spectators, and refined the lowest. A further search put DFT's top on the clean face among the spectators. DFT tried only the lowest few paths, and a lower one may exist. Moves between sites, of the spectators too, are taken to be faster than the step.", "known_errors": ["Against 15 barriers of small molecules on Ru, Rh, Ir and NiAl, derived from measurements (three are those of functionals that match molecular beams, one of them RPBE), the mean absolute error was 0.41 eV (46% of the mean size) in rev-vdW-DF2, 0.50 (55%) in r²SCAN+rVV10, 0.35 (39%) in optB88-vdW and 0.16 (18%) in RPBE. On average rev-vdW-DF2 put the 7 from the gas 0.56 eV (77%) too low, the 5 splittings on the surface 0.29 eV (31%) too low and the 3 recombinations 0.28 eV (22%) too high. In rev-vdW-DF2, 29 differences between them of over 0.2 eV (0.87 on average) were 58% off, and 86% had the right sign. So rev-vdW-DF2 missed our pass mark (0.2 eV and 25%, with differences under 50% off and 85% right in sign). RPBE met it. Trends between faces are barely tested. No measured case had a halogen, a precursor or a large ligand, or was on Mo or a silicide.", "In all 26 whole reactions that were checked against tabulated enthalpies (of metal halides, carbonyls and RuO₄), all four methods put the way from the gaseous precursor to the film too far uphill, by a mean 1.6 to 1.9 eV a molecule (47% to 57% of the mean size). Their spread doesn't show this error, and how it's shared among the steps is unknown.", "That check is of clean faces. Among spectators only two values were checked, water's binding among O on Ru and CO's barrier to burning among O on Rh (with 0.44 of a layer, against the measured 0.5), and the mean absolute error was 0.18 eV (20% of the mean size) in rev-vdW-DF2, 0.33 (37%) in r²SCAN+rVV10, 0.18 (21%) in optB88-vdW and 0.27 (30%) in RPBE. These are too few for a pass.", "A lower arrangement may exist. A fragment that is no step's reactant has seldom had such a start.", "Of 161 random states and tops on covered faces, a search twice as long from another seed found one lower by over 0.1 eV for 29 (18%), by 1.12 eV at most, and only a higher one for 25. It found one for 1 of the 2 that had none.", "In 14 random cases with no spin in the narrower cells, VASP's r²SCAN+rVV10 gave the saddles' heights over their two ends within 0.008 eV of this program's on average (1.0% of their mean size), and 0.04 eV at worst."], "outcome": "The top is a saddle that was converged on DFT's forces, with a negative curvature along its mode. DFT relaxations from its two sides gave the structures before and after it. Those could stop at 0.05 eV/Å, so either may be a shelf and no true minimum.", "top_above_the_reactants_eV": {"covered": {"rev-vdW-DF2": 1.72, "r²SCAN+rVV10": 1.87, "optB88-vdW": 1.73, "RPBE": 2.11, "range": "0.39 eV, 21% of their mean size (0.15 eV without RPBE)"}, "clean": {"rev-vdW-DF2": 1.24, "r²SCAN+rVV10": 1.32, "optB88-vdW": 1.25, "RPBE": 1.37}}, "top_above_the_free_molecule_eV": {"covered": {"rev-vdW-DF2": 1.16, "r²SCAN+rVV10": 1.24, "optB88-vdW": 0.92, "RPBE": 2.54, "range": "1.62 eV, 111% of their mean size (0.32 eV without RPBE)", "signs": "agree"}, "clean": {"rev-vdW-DF2": -0.62, "r²SCAN+rVV10": -0.71, "optB88-vdW": -0.73, "RPBE": 1.74}}, "rise_of_the_top_from_the_clean_face_eV": {"rev-vdW-DF2": 1.78, "r²SCAN+rVV10": 1.95, "optB88-vdW": 1.65, "RPBE": 0.8, "range": "1.15 eV, 74% of their mean size (0.30 eV without RPBE)", "signs": "agree"}, "rates": {"about": "By transition-state theory, at kT/h over the highest in free energy of the top and the two sides, with no tunnelling, diffusion or count of equivalent paths. Where two fragments meet, a constant is per site, and is to be multiplied by both coverages. The adsorbate's atoms vibrate harmonically on a rigid slab, with imaginary modes and those under 50 cm⁻¹ raised to that, which understates the entropy of what is loosely bound. They leave out the layer's own vibrations and the entropy of its arrangements. The products apart have no energy here, so no rise to them is counted.", "°C": [200, 300, 400], "forward": {"rev-vdW-DF2_zero_point_change_to_the_top_eV": -0.12, "rev-vdW-DF2_prefactor_over_the_top_at_300_°C_per_s": "4.1e+11", "log10_rate_constant_per_s": {"rev-vdW-DF2": [-5.5, -2.5, -0.4], "r²SCAN+rVV10": [-7.0, -3.7, -1.4], "optB88-vdW": [-5.6, -2.6, -0.4], "RPBE": [-9.6, -5.9, -3.2], "range": [4.1, 3.4, 2.8], "range_without_RPBE": [1.5, 1.2, 1.0]}}, "from_the_gas": {"about": "Of an ideal gas that is trapped at every collision, and then either leaves or takes this step, on 15 sites a nm². It assumes a free way to where the path begins, which may be a ready hole in the layer, so the real chance may be orders of magnitude lower.", "collisions_per_site_and_s_at_10_Pa": [5400.0, 4900.0, 4500.0], "log10_chance_per_collision_if_the_way_in_is_free": {"rev-vdW-DF2": [-18.8, -16.6, -15.1], "r²SCAN+rVV10": [-19.6, -17.3, -15.6], "optB88-vdW": [-16.2, -14.5, -13.2], "RPBE": [-33.5, -28.7, -25.4], "range": [17.3, 14.2, 12.2], "range_without_RPBE": [3.4, 2.8, 2.4]}}}, "in_rev-vdW-DF2": {"apart": {"Ti(N(CH3)2)4*": "it lies clear of the slab"}, "along_the_path": {"before": {"eV_against_the_top_on_the_structures_mesh": -1.56, "parting_C2–H4_Å": 1.11, "bonded": "it lies clear of the slab"}, "top": {"eV_against_the_top_on_the_structures_mesh": 0.0, "parting_C2–H4_Å": 2.06, "bonded": "H to 1 Si"}, "after": {"eV_against_the_top_on_the_structures_mesh": -0.01, "parting_C2–H4_Å": 2.45, "bonded": "H to 1 Si"}}, "at_the_top": {"bonds_to_the_slab_Å": {"H4–Si(s)": [1.64]}, "own_bonds_Å": {"Ti1–N6": 2.07, "C2–N6": 1.33, "N6–C7": 1.47, "Ti1–N15": 1.89, "C11–N15": 1.45, "N15–C16": 1.45, "Ti1–N24": 1.9, "C20–N24": 1.46, "N24–C25": 1.45, "Ti1–N33": 1.9, "C29–N33": 1.45, "N33–C34": 1.45}, "bader_charge_e": -0.09, "bader_charges_e": {"Ti1": 1.94, "C2": 0.49, "N6": -1.21, "C7": 0.31, "C11": 0.36, "N15": -1.13, "C16": 0.32, "C20": 0.33, "N24": -1.12, "C25": 0.35, "C29": 0.33, "N33": -1.11, "C34": 0.36}, "work_function_eV": {"the_layer_alone": 3.83, "with_it": 2.79}, "wavenumbers_cm-1": "82i 29 33 48 57 61 67 76 87 95 99 105 108 118 142 151 169 178 183 197 200 214 220 243 246 262 269 296 299 301 317 337 345 380 525 558 571 581 594 633 709 838 927 939 939 944 1038 1042 1046 1055 1059 1060 1068 1094 1104 1107 1108 1143 1154 1160 1178 1210 1237 1242 1244 1342 1386 1389 1391 1395 1401 1409 1412 1413 1415 1417 1426 1428 1431 1433 1437 1441 1443 1448 1457 1461 1462 1484 2854 2860 2865 2869 2871 2873 2890 2897 2900 2905 2914 2919 2923 2950 2962 2972 2989 3012 3012 3015 3020 3021 3136", "to_the_nearest_spectators_Å": ["H3–H(l) 2.10", "H4–H(l) 2.19", "H17–H(l) 2.30"], "structure_Å": "Ti1 0.00 0.00 5.32; C2 -1.73 -1.28 3.15; H3 -0.85 -1.88 2.92; H4 -1.66 -0.80 1.15; H5 -2.71 -1.65 2.84; N6 -1.63 -0.35 4.10; C7 -2.87 0.34 4.48; H8 -2.98 1.29 3.93; H9 -3.75 -0.28 4.26; H10 -2.85 0.56 5.56; C11 1.71 -2.31 6.44; H12 1.49 -3.37 6.20; H13 1.23 -2.06 7.39; H14 2.81 -2.23 6.57; N15 1.25 -1.43 5.39; C16 1.84 -1.69 4.10; H17 1.47 -0.97 3.34; H18 1.60 -2.71 3.73; H19 2.95 -1.59 4.12; C20 0.06 2.81 4.73; H21 -1.01 2.55 4.76; H22 0.23 3.58 5.50; H23 0.26 3.26 3.74; N24 0.89 1.64 4.96; C25 2.31 1.95 4.94; H26 2.56 2.65 5.76; H27 2.60 2.43 3.99; H28 2.91 1.04 5.07; C29 -1.50 -0.93 7.53; H30 -1.54 -1.72 6.77; H31 -2.54 -0.63 7.76; H32 -1.07 -1.37 8.45; N33 -0.71 0.20 7.07; C34 -0.63 1.27 8.04; H35 -1.63 1.67 8.29; H36 -0.17 0.93 8.98; H37 -0.02 2.10 7.64; Si(s) -1.81 -0.63 -0.48; H(l) 0.20 -2.40 1.18; H(l) -2.82 0.96 1.73; H(l) 2.01 0.84 2.04"}}, "notes": ["Ti(N(CH3)2)4* is bound differently on the clean face (Ti to 2 Si and 1 Ti; N to 1 Si (×2)), so the two faces' values are of unlike states.", "The two faces' tops are bound in unlike ways, so their difference includes a change of path.", "In RPBE the reactant lies above the free molecule at this structure, so barriers and rates from that state mean little there."], "notes_on_the_results": {"doubts": ["Ti(N(CH3)2)4*, with the layer, moves an atom of the slab by about 0.88 Å, so it doesn't simply lie on the face as that was cut.", "The top, with the layer, moves an atom of the slab by about 0.9 Å, so it doesn't simply lie on the face as that was cut."]}, "run_times": ["a search for a fragment's layers with the learned potential PET-MAD (224 atoms): 9,991 s on 16 vCPUs (Intel Xeon).", "anneals by molecular dynamics, and relaxations with a learned potential, and not DFT (152 atoms): 114 s on one shared H100.", "relaxations with a learned potential, and not DFT (152 atoms): 2 s on one shared H100.", "rev-vdW-DF2 relaxation of a slab in our DFT code, 4 runs (152 atoms): 168 to 230 s each on 16 vCPUs (AMD EPYC, Intel Xeon).", "rev-vdW-DF2 single point on a slab in our DFT code, with a search for lower electronic states, 4 runs (152 to 189 atoms): 41 to 846 s each on 16 vCPUs (AMD EPYC, Intel Xeon).", "a search for a fragment's poses with the learned potential PET-MAD (133 atoms): 2,240 s on 16 vCPUs (AMD EPYC).", "a search for a step's saddles with the learned potential PET-MAD, 3 runs (133 to 189 atoms): 1,609 to 3,481 s each on 16 vCPUs (AMD EPYC, Intel Xeon).", "a search for a fragment's poses among spectators with the learned potential PET-MAD (189 atoms): 2,927 s on 16 vCPUs (Intel Xeon).", "rev-vdW-DF2 search for a saddle and its ends in our DFT code, with the learned potential PET-MAD choosing the steps, 4 runs (189 atoms): 1,545 to 3,290 s each on 16 vCPUs (AMD EPYC, Intel Xeon).", "r²SCAN+rVV10 single point on a slab in our DFT code, with a search for lower electronic states, 2 runs (152 to 189 atoms): 154 to 344 s each on 16 vCPUs (AMD EPYC, Intel Xeon).", "optB88-vdW single point on a slab in our DFT code, with a search for lower electronic states, 2 runs (152 to 189 atoms): 95 to 145 s each on 16 vCPUs (Intel Xeon).", "RPBE single point on a slab in our DFT code, with a search for lower electronic states, 2 runs (152 to 189 atoms): 56 to 78 s each on 16 vCPUs (Intel Xeon).", "rev-vdW-DF2 relaxation of a held top in our DFT code, with the learned potential PET-MAD choosing the steps (189 atoms): 236 s on 16 vCPUs (Intel Xeon).", "rev-vdW-DF2 force constants of an adsorbate by finite differences in our DFT code, 7 runs (189 atoms): 772 to 1,577 s each on 16 vCPUs (AMD EPYC, Intel Xeon)."]}